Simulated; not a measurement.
{"formula": "Y2Pt3Zn5", "space_group": "Cmc2_1", "property": "orbital make-up of the electronic states", "method": {"name": "r²SCAN, with Löwdin's projections of the states", "program": "our DFT code", "known_error": "In our tests on 61 crystals, our DFT code and VASP agreed within 0.05 eV on a centre and 1 point on a share nine times in ten, but another choice of orbitals often changes a share by 10 to 60% of itself, and typically moves a centre by 0.1 eV, or by 0.3 for an early metal's d and 0.7 for a metal's p."}, "notes": ["Our DFT code projects the states on free atoms' orbitals, made orthogonal by Löwdin's method, and our own script averages over energy, so counts and shares are approximate.", "A shell's centre is the mean energy of the middle 80% of its filled states, over all its element's atoms, and its marks are the means around their 10% and 90% points. Its count includes its share of the bonds, so a formally empty shell has one too.", "In our tests against measurement (in arXiv:1505.05245 and arXiv:2007.11150), r²SCAN put the d states of Zn and Cd 1.6 to 3.2 eV too high.", "Energies are from the Fermi level, and states are counted down to −12 eV, or −17 for Y 4d and Zn 3d. A shell may have gaps between its marks, so its centre is a mean and needn't be a level. Weight in a distant band can pull a mark far out, and the centre too.", "Densities of states are of both spins, and are converged to about 5%, except beside narrow peaks and in dips. Those at the Fermi level are averaged over about 0.1 eV, so beside a steep edge they take in its tail.", "The d shell of Y is wide enough to take in part of the neighbours' states, so its weight in the filled states and at the Fermi level can be too high.", "These states are calculated without spin–orbit coupling, which would split Pt 5d."], "caution": "Some of these results are doubtful; see the notes after them.", "values": {"filled_shells": {"Y 4d": {"electrons_per_atom": 2.4, "centre_eV": -2.86, "lower_mark_eV": -6.3, "upper_mark_eV": -0.3}, "Pt 5d": {"electrons_per_atom": 9.3, "centre_eV": -3.46, "lower_mark_eV": -5.3, "upper_mark_eV": -2.3}, "Zn 3d": {"electrons_per_atom": 10.0, "centre_eV": -7.36, "lower_mark_eV": -7.7, "upper_mark_eV": -6.8}}, "states_at_the_fermi_level_per_eV_per_atom": 0.4, "mean_states_per_eV_per_atom_in_ranges_from_the_fermi_level": {"−1.5 to 0 eV": 0.37, "−0.3 to 0 eV": 0.42, "0 to 0.3 eV": 0.5, "0 to 1.5 eV": 0.44}, "shares_at_the_fermi_level_percent": {"Y 4d": 38, "Pt 5d": 11, "Zn 3d": 1, "the rest": 50}, "states_at_the_fermi_level_per_eV_per_atom_of_its_element": {"Y 4d": 0.77, "Pt 5d": 0.15, "Zn 3d": 0.007}}, "structure": {"cell": {"a": 4.296, "b": 24.22, "c": 6.845}, "sites": [["Y", "4a", 0, 0.0216, 0], ["Y", "4a", 0, 0.3228, 0.061], ["Pt", "4a", 0, 0.1092, 0.733], ["Pt", "4a", 0, 0.2669, 0.5818], ["Pt", "4a", 0, 0.4499, 0.7845], ["Zn", "4a", 0, 0.1047, 0.3518], ["Zn", "4a", 0, 0.2038, 0.8885], ["Zn", "4a", 0, 0.208, 0.2677], ["Zn", "4a", 0, 0.3724, 0.5117], ["Zn", "4a", 0, 0.447, 0.1764]], "relaxed_in": "r²SCAN", "starting_structure": "a calculated one from the Alexandria database"}, "ground_state": {"method": "r²SCAN", "program": "our DFT code", "energy_above_hull_meV_per_atom": 43, "magnetic_order": "none"}, "notes_on_the_results": {"notes": ["Within 1.5 eV of the Fermi level the density of states, per eV and atom and averaged over about 0.1 eV, is highest (0.54) at +0.20 eV. Within 1.5 eV of the Fermi level it is lowest (0.27) at −0.90 eV.", "The rest of the states lies in shells that aren't named, such as most elements' outer s, or in no orbital, as between the atoms. At the Fermi level it is so large that the named shells are a poor description. Most metals' empty p shells aren't projected on, so their neighbours' counts and shares take in part of that weight."]}, "run_times": {"this_property": ["Our DFT code, r²SCAN single point with density of states (20 atoms, 405 k-points, 2,560-point k-mesh for the density of states): 4.0 min on 16 vCPUs (AMD EPYC)."]}}